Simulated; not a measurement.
{"formula": "EuTiO3Br", "space_group": "C2/m", "property": "refractive index and optical absorption", "method": {"name": "r²SCAN by independent particles, moved to HSE06's gap, without excitons, local fields, phonons or spin–orbit coupling", "program": "dft", "known_error": "We have no test on magnets, and in our tests on 54 other crystals with direct gaps over 1.2 eV, it missed the refractive index measured below the gap by 3% on average."}, "notes": ["Spin–orbit coupling, which is left out, splits a partly filled f shell, and may change the gap and this spectrum markedly.", "The onsets share the error of HSE06's gap. We have no test on trivalent europium, whose empty 4f level may set the gap, and in our tests on three chalcogenides of divalent europium, whose gaps start from 4f levels, HSE06 was 1 to 1.5 eV narrower than the measured gap.", "The remaining notes are on the crystal's structure and ground state.", "r²SCAN puts Eu's filled 4f levels too high, which narrows the gap of a compound of divalent Eu or closes it, and its volume can be 5% too small. It also binds trivalent Eu too weakly, by about 0.6 eV for each Eu atom beyond its usual error, in our test against measurement.", "Beside the open 4f shell of trivalent Ce, Eu or Yb, the gap in r²SCAN usually opens at the 4f levels, and was 4 to 8 times too narrow in our tests on five oxides.", "r²SCAN can choose the wrong magnetic order, or give one to a crystal that really has none."], "caution": "Some of these results are doubtful; see the notes after them.", "values": {"refractive_index_at_long_wavelengths": 2.12, "electronic_permittivity": 4.5, "refractive_index_at_589_nm": 2.26, "refractive_index_at_589_nm_by_polarisation": {"at 30° from c": 2.17, "along b": 2.29, "at 14° from a": 2.32}, "birefringence_at_long_wavelengths": 0.11, "birefringence_at_589_nm": 0.153, "abbe_number": null, "onset_of_direct_absorption_at_1_per_μm_eV": 2.62, "onset_above_band_gap_eV": 0.02, "onset_of_direct_absorption_at_10_per_μm_eV": 2.76, "direct_absorption_at_589_nm_per_μm": 0, "efficiency_of_an_ideal_solar_cell_0.5_μm_thick_by_direct_absorption_percent": 10.1}, "structure": {"cell": {"a": 9.864, "b": 3.926, "c": 10.509, "beta": 106.14}, "sites": [["Eu", "4i", 0.2238, 0, 0.2183], ["Ti", "4i", 0.3794, 0, 0.5623], ["O", "4i", 0.1693, 0, 0.442], ["O", "4i", 0.3478, 0, 0.7292], ["O", "4i", 0.4254, 0, 0.3841], ["Br", "4i", 0.1078, 0, 0.8991]], "relaxed_in": "r²SCAN", "starting_structure": "a calculated one, made by putting other elements into a structure from the Materials Project or the Crystallography Open Database and relaxing it with the learned potential PET-OMat"}, "ground_state": {"method": "r²SCAN", "program": "dft", "energy_above_hull_meV_per_atom": 1, "magnetic_order": "ferromagnetic", "kind_of_order_is_decided_in_this_method": false}, "notes_on_the_results": {"notes": ["Every transition is moved up by 2.32 eV, which makes the least direct gap 2.62 eV, as in HSE06. That is also its band gap, to within 0.02 eV.", "The transition across r²SCAN's least direct gap, at Γ, is weak: its Kane energy 2|p|²/m is 0.03 eV, as a mean over polarisations. That is summed over the 2 transitions within about 0.03 eV of the lowest. No transition at that point up to 3.0 eV higher has a mean Kane energy of 1 eV.", "The polarisations' onsets lie close together: their spread, from where one reaches 1 per μm to where all do, is 0.03 eV.", "Up to 10 eV, the mean ε₂, smoothed by 0.1 eV, has peaks of 2.5 at 3.4 eV and 3.9 at 6.9 eV.", "The mean index rises by 0.2534 from 656 to 486 nm, for an Abbe number of 5.0, which doesn't count, since the crystal absorbs at or near those wavelengths.", "Sunlight (AM1.5G) offers 5.0 mA/cm² above the band gap of 2.60 eV, of which a film 500 nm thick on a mirror, with no reflection at its front, absorbs 4.8. With only the radiative loss of a perfect absorber with that gap, a film's efficiency would be 10.1%. That is as uncertain as the absorption near the edge.", "The shift exceeds the gap that it corrects, so the strength of the absorption near the edge is uncertain. Where that absorption is strong, the index is uncertain too, even at long wavelengths. In a magnet one shift for all transitions is crude, and those within an ion's own shell, which colour many such crystals, are missing. r²SCAN misplaces the f levels of Eu, so the transitions from or to them are unreliable.", "The remaining notes are on the crystal's structure and ground state.", "Its Eu has a moment of about 6 μB, which marks it as trivalent, or nearly so. The real trivalent ion has no moment in its ground state, since its orbital moment, which is left out here, cancels its spin. r²SCAN also puts its one empty majority-spin 4f level at or just above the Fermi level, which closes any real gap or makes it far too narrow.", "The magnetic order is undecided, since the lowest states are too close to rank with confidence.", "The gap depends on the order: in r²SCAN and on the same k-points, another state, with opposed spins and no net moment, has a gap that is 0.09 eV wider."]}, "run_times": {"this_property": ["HSE06 single point with band energies (12 atoms, 54 k-points, bands at 8 k-points, spin-polarised): 45 s on 16 vCPUs (Intel Xeon).", "r²SCAN single point with independent-particle optics (12 atoms, 200 k-points, 100-point k-mesh for the optics, 135 bands, k·p interpolation between the k-points, spin-polarised): 50 s on 16 vCPUs (Intel Xeon).", "r²SCAN single point with independent-particle optics (12 atoms, 200 k-points, 1 k-point for the optics, 49 empty bands, spin-polarised): 64 s on 16 vCPUs (Intel Xeon).", "Together these used 42 vCPU-minutes."]}}